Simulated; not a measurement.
{"material": "amorphous GeO₂", "defect": "Rh in place of Ge", "method": "These results are calculated by density functional theory, in the hybrid HSE06 unless a key names another functional. The film is modelled by 6 periodic cells, with no surface, which were chosen from 11 for a low energy and a wide gap. First the learned potential PET-MAD-S 1.6 quenched them from the melt at about 60 K/ps, with springs to keep hot anions from pairing. r²SCAN then aged each by keeping whichever of over 100 local disturbances lowered it, and r²SCAN+rVV10 relaxed it to zero stress. Plain r²SCAN then relaxed its atoms once more. Each site is a random Ge atom of a cell. The film only relaxes about the defect, and isn't melted or annealed with it, so an impurity that was there during growth may be bonded otherwise. Our plane-wave PAW DFT code relaxed each charge at fixed volume and spin, first in r²SCAN (500 eV) from distorted starts and from the neighbouring charges' structures, and then in HSE06 (450 eV) from the best of those, at the k-point (¼, ¼, ¼), with Γ too for the band edges. Spin–orbit coupling and zero-point motion are left out. Charged cells have Kumagai and Oba's correction, and vertical levels that of Gake et al., both in our own code, with the film's dielectric constants from perturbation theory in r²SCAN, at Γ in one to three of its cells.", "known_error": "In our tests, mostly on vacancies, H and main-group guests in oxides and nitrides, a site's thermodynamic level in HSE06 moved by 0.05 eV in VASP at the same structures (root mean square), by 0.2 in a cell four times as large, and by 0.2 with 60% more starts, which moved a mean of six sites by 0.1. Most hardly moved, and a few by 1 eV or more. Those starts moved HSE06's vertical levels by 0.4 eV, and formation energies in both HSE06 and r²SCAN by 0.2, apart from two sites in Si₃N₄. Where we compared them, HSE06's gaps of such cells lay from about 1.5 eV under measured ones (SiO₂ and AlN) to about 1 over (Nb₂O₅), so whether a level near an edge is in a real film's gap isn't settled.", "check_against_measurements": "In HSE06, eleven vertical levels in amorphous oxides were 0.9 eV from measured absorption, photoemission and detrapping energies (root mean square), which misses our bar of 0.6, though an absorption also has the attraction that these leave out. The error in a change was 1.2 eV, against 2.1 for predicting none. HSE06's thermodynamic levels in two silicate glasses failed against redox potentials in melts: under 80% of pairs were in order, and changes were worse than predicting none. A melt compensates each charge and these cells don't, and the errors follow the defect's charge, by about 1 eV for each unit.", "definitions": "A level is the Fermi level at which two relaxed charges are equal in energy, whatever barrier lies between them. A vertical level keeps the atoms of its first charge, and has no attraction between electron and hole. Each method's edges are its own highest filled and lowest empty levels of the same cell with nothing added. They can be tail states, and they and the film's own traps can lie on the miscoordinated atoms that a fast quench leaves. U is the level at which a charge gains an electron less that at which it loses one. It is given only at sites where every carrier is on or beside the defect, and the spin on the Rh changes in both steps with no bond between anions made or broken, so its mean needn't be the difference of the mean levels. A carrier counts as spread if under about half of it lies in a sphere of 15 atoms' volume. So small a cell can't hold a shallow, hydrogen-like state. A state with no unpaired electron is spin-restricted. Each method has its own state of each charge, which is the lowest that it found, except that one with a spread carrier has to be 0.7 eV lower to count, and one with a carrier trapped elsewhere 0.5 eV. Charges that weren't tried can be lower, as the film itself can trap further carriers. A bond is any contact within 0.45 Å of the covalent radii's sum that no third atom bridges at over 80°. Formation energies have the Fermi level at the method's own valence edge, and exchange atoms with fcc Rh and Ge. They leave out what the glass itself gained, where undoing the defect shows a gain. If the Rh held all the change, its formal valence would be the charge plus 4. An atom's spin or share is that in its Voronoi cell.", "charges_tried": ["+1", "0", "−1", "−2"], "charges_left_out_as_too_large_for_the_cell": ["−3"], "site": "2 of 6", "place_angstrom": [5.19, 11.58, 1.57], "bonds_of_the_Ge_that_was_there_in_r2scan": "O at 1.74, O at 1.74, O at 1.74, O at 1.74 Å", "the_host_cells_atoms_by_number_of_bonds_in_r2scan": {"Ge": {"4": 36}, "O": {"2": 72}}, "structure_before_relaxing_made_from_the_r2scan_host": {"lattice_angstrom": [[11.994, -0.055, -0.457], [-0.064, 13.009, -0.021], [-0.457, 0.013, 11.754]], "positions_angstrom": {"Ge1": [7.3, 2.34, 7.74], "Ge2": [1.09, 11.44, 0.11], "Ge3": [5.47, 3.15, 1.85], "Ge4": [3.83, 7.28, 7.82], "Ge5": [9.53, 8.63, 2.75], "Ge6": [8.11, 8.25, 7.25], "Ge7": [3.83, 7.45, 4.79], "Ge8": [6.72, 4.62, 4.1], "Ge9": [0.98, 6.2, 7.11], "Ge10": [3.81, 0.71, 3.23], "Ge11": [1.48, 1.6, 10.77], "Ge12": [1.47, 12.85, 5.11], "Ge13": [7.43, 9.04, 10.18], "Ge14": [3.12, 9.73, 11.31], "Ge15": [3.67, 4.79, 3.41], "Ge16": [11.74, 3.31, 0.39], "Ge17": [9.01, 2.86, 5.45], "Ge18": [10.55, 12.72, -0.31], "Ge19": [7.4, 6.18, 11.47], "Ge20": [8.37, 11.04, 0.94], "Ge21": [4.8, 7.33, 10.65], "Ge22": [1.98, 1.33, 7.74], "Ge23": [4.63, 1.23, 11.28], "Ge24": [10.37, 5.74, 1.64], "Ge25": [10.98, 8.35, 5.73], "Ge26": [3.99, 10.48, 8.29], "Ge27": [5.05, 0.28, 8.36], "Ge28": [9.55, 2.2, 9.81], "Ge29": [11.16, 3.31, 3.51], "Ge30": [7.72, 5.34, 8.5], "Ge31": [1.89, 3.65, 5.6], "Ge32": [1.78, 9.92, 6.02], "Ge33": [0.87, 13.34, 2.28], "Ge34": [10.55, 4.41, 7.74], "Ge35": [6.94, 7.78, 4.35], "O36": [7.86, 2.24, 9.4], "O37": [2.5, 1.13, 2.12], "O38": [5.7, 6.48, 11.89], "O39": [-1.41, 2.97, 9.07], "O40": [10.24, 8.97, 4.3], "O41": [6.8, 4.12, 2.42], "O42": [7.4, 3.29, 4.96], "O43": [4.49, 12.12, 3.08], "O44": [7.03, 4.07, 7.52], "O45": [4.67, 12.85, 0.51], "O46": [6.0, 2.44, 0.37], "O47": [1.86, 9.96, -0.32], "O48": [9.89, 4.22, 6.12], "O49": [8.22, 7.65, 10.91], "O50": [9.85, 2.27, 4.05], "O51": [0.22, 9.52, 6.7], "O52": [3.33, 0.41, 8.34], "O53": [7.82, 8.27, 2.91], "O54": [1.02, 1.81, 9.09], "O55": [7.39, 8.74, 5.74], "O56": [11.37, 11.22, -0.68], "O57": [2.59, 8.61, 5.21], "O58": [0.21, 3.27, 5.37], "O59": [2.58, 3.56, 4.01], "O60": [3.15, 2.06, 10.89], "O61": [9.46, 5.46, 8.6], "O62": [4.46, 10.11, 1.01], "O63": [5.26, 8.08, 3.99], "O64": [5.27, 11.62, 7.91], "O65": [11.98, 2.78, 2.06], "O66": [4.09, 4.27, 1.8], "O67": [0.99, 0.32, 6.7], "O68": [3.06, 6.42, 3.59], "O69": [5.6, 0.65, 9.97], "O70": [11.61, 5.08, 0.57], "O71": [0.65, 2.89, 11.63], "O72": [2.58, 10.77, 7.31], "O73": [4.51, 8.89, 7.85], "O74": [4.41, 6.71, 6.28], "O75": [2.59, 2.71, 6.87], "O76": [0.31, 13.44, 3.92], "O77": [5.04, 4.74, 4.51], "O78": [6.9, 11.31, 1.81], "O79": [9.74, 2.93, 11.39], "O80": [2.06, 7.32, 7.94], "O81": [3.62, 10.73, 9.97], "O82": [7.93, 9.41, 8.55], "O83": [9.83, 8.08, 7.01], "O84": [5.72, 8.79, 10.31], "O85": [9.55, 10.11, 1.82], "O86": [4.5, 6.4, 9.18], "O87": [2.08, 5.3, 6.12], "O88": [3.26, 7.99, 11.12], "O89": [7.21, 6.86, 7.81], "O90": [7.19, 5.08, 10.13], "O91": [11.65, 13.74, 0.64], "O92": [10.46, 4.89, 3.18], "O93": [1.53, 11.14, 4.8], "O94": [1.25, 11.67, 1.85], "O95": [-2.0, 0.58, 10.39], "O96": [11.81, 6.82, 5.54], "O97": [8.61, 1.74, 6.73], "O98": [5.07, 1.9, 3.04], "O99": [8.75, 5.49, 1.02], "O100": [12.15, 5.08, 7.77], "O101": [1.73, 12.87, -0.7], "O102": [9.11, 12.6, 0.67], "O103": [3.1, 0.61, 4.83], "O104": [7.48, 6.12, 4.56], "O105": [7.74, 10.5, 11.05], "O106": [5.89, 1.41, 7.34], "O107": [10.54, 7.45, 1.95], "Rh108": [5.19, 11.58, 1.57]}}, "gap_in_hse06_ev": 5.3, "gap_in_r2scan_ev": 4.03, "levels": [{"charges": "+1/0", "above_valence_edge_in_hse06_ev": 1.75, "below_conduction_edge_in_hse06_ev": 3.55, "above_valence_edge_in_r2scan_ev": 1.09}, {"charges": "0/−1", "above_valence_edge_in_hse06_ev": 3.28, "below_conduction_edge_in_hse06_ev": 2.02, "above_valence_edge_in_r2scan_ev": 2.54}, {"charges": "−1/−2", "above_valence_edge_in_hse06_ev": 4.89, "below_conduction_edge_in_hse06_ev": 0.41, "above_valence_edge_in_r2scan_ev": 4.4}], "vertical_levels": [{"from_charge": "+1", "to_charge": "0", "above_valence_edge_in_hse06_ev": 3.09, "below_conduction_edge_in_hse06_ev": 2.22}, {"from_charge": "0", "to_charge": "+1", "above_valence_edge_in_hse06_ev": 0.43, "below_conduction_edge_in_hse06_ev": 4.87}, {"from_charge": "0", "to_charge": "−1", "above_valence_edge_in_hse06_ev": 4.61, "below_conduction_edge_in_hse06_ev": 0.7}, {"from_charge": "−1", "to_charge": "0", "above_valence_edge_in_hse06_ev": 2.15, "below_conduction_edge_in_hse06_ev": 3.15}, {"from_charge": "−1", "to_charge": "−2", "above_valence_edge_in_hse06_ev": 6.33, "below_conduction_edge_in_hse06_ev": -1.02, "notes_on_hse06": ["Here it lies within the conduction band."]}, {"from_charge": "−2", "to_charge": "−1", "above_valence_edge_in_hse06_ev": 2.97, "below_conduction_edge_in_hse06_ev": 2.33}], "u_by_charge_in_hse06_ev": {"0": 1.53, "−1": 1.61}, "states_in_hse06": [{"charge": "+1", "unpaired_electrons": 0, "carriers": "on or beside the defect", "lowest_of_the_charges_tried_at_fermi_levels": "below 1.75 eV", "formation_energy_in_r2scan_ev": 4.14, "correction_included_in_hse06_ev": 0.36, "bonds_of_the_added_Rh": "O at 1.78, O at 1.79, O at 1.79, O at 1.87 Å", "other_minima": [{"uncorrected_energy_over_this_in_hse06_ev": 0.51, "unpaired_electrons": 2}, {"uncorrected_energy_over_this_in_hse06_ev": 0.84, "unpaired_electrons": 4}], "unpaired_electrons_tried_in_either_method": [0, 2, 4], "starts": {"HSE06": 9, "r²SCAN": 17}, "largest_force_ev_per_angstrom": 0.009, "relaxed_positions_of_atoms_that_moved_over_0.15_angstrom": {"Ge14": [3.01, 9.68, 11.19], "O45": [4.53, 12.9, 0.82], "O69": [5.53, 0.41, 10.13], "O78": [6.99, 11.17, 1.95], "O83": [9.84, 8.24, 7.09], "O106": [5.84, 1.45, 7.49], "Rh108": [5.24, 11.41, 1.71]}}, {"charge": "0", "unpaired_electrons": 1, "carriers": "on or beside the defect", "lowest_of_the_charges_tried_at_fermi_levels": "above 1.75 eV and below 3.28 eV", "formation_energy_in_r2scan_ev": 5.22, "bonds_of_the_added_Rh": "O at 1.80, O at 1.83, O at 1.88, O at 1.97 Å", "atoms_with_most_spin": [{"atom": "Rh108", "spin": 0.65}, {"atom": "O78", "spin": 0.17, "from_the_added_atom_angstrom": 1.9, "bonds": "Ge at 1.74, Rh at 1.88 Å"}], "other_minima": [{"uncorrected_energy_over_this_in_hse06_ev": 0.19, "unpaired_electrons": 3}], "unpaired_electrons_tried_in_either_method": [1, 3, 5], "starts": {"HSE06": 2, "r²SCAN": 20}, "largest_force_ev_per_angstrom": 0.011, "relaxed_positions_of_atoms_that_moved_over_0.15_angstrom": {"Ge2": [1.15, 11.57, 0.19], "Ge5": [9.69, 8.51, 2.85], "Ge9": [0.96, 6.07, 7.18], "Ge10": [3.72, 0.77, 2.93], "Ge12": [1.39, 12.84, 4.96], "Ge20": [8.56, 10.86, 1.07], "Ge23": [4.46, 1.23, 11.42], "Ge25": [11.08, 8.35, 5.85], "Ge27": [4.98, 0.24, 8.52], "Ge28": [9.38, 2.11, 9.85], "Ge29": [11.11, 3.1, 3.52], "Ge33": [0.72, 13.63, 2.24], "Ge34": [10.55, 4.25, 7.76], "O36": [7.71, 2.24, 9.44], "O37": [2.34, 1.4, 2.01], "O39": [-1.54, 2.81, 9.1], "O40": [10.37, 8.94, 4.39], "O45": [4.38, 13.11, 0.92], "O47": [1.99, 10.08, 0.0], "O48": [9.92, 4.02, 6.14], "O50": [9.81, 2.09, 4.11], "O51": [0.38, 9.46, 6.76], "O53": [7.98, 8.19, 2.99], "O62": [4.86, 10.18, 0.67], "O65": [11.89, 2.61, 2.01], "O69": [5.39, 0.4, 10.21], "O71": [0.55, 2.91, 11.5], "O72": [2.76, 10.91, 6.98], "O75": [2.63, 2.62, 6.74], "O76": [0.17, 13.51, 3.89], "O78": [7.14, 11.0, 2.07], "O80": [2.03, 7.17, 8.01], "O81": [3.3, 10.69, 9.77], "O83": [9.91, 8.23, 7.14], "O85": [9.79, 9.88, 1.8], "O91": [11.6, 13.8, 0.43], "O92": [10.37, 4.64, 3.15], "O93": [1.33, 11.13, 4.69], "O94": [1.22, 11.96, 1.89], "O95": [-2.31, 0.45, 10.41], "O96": [11.75, 6.75, 5.71], "O97": [8.44, 1.66, 6.76], "O100": [12.17, 4.87, 7.79], "O102": [9.25, 12.45, 0.85], "O103": [2.98, 0.59, 4.55], "O106": [5.73, 1.47, 7.55], "O107": [10.68, 7.25, 2.15], "Rh108": [5.4, 11.61, 1.67]}}, {"charge": "−1", "unpaired_electrons": 2, "carriers": "on or beside the defect", "lowest_of_the_charges_tried_at_fermi_levels": "above 3.28 eV and below 4.89 eV", "formation_energy_in_r2scan_ev": 7.76, "correction_included_in_hse06_ev": 0.24, "bonds_of_the_added_Rh": "O at 1.90, O at 1.93, O at 1.95, O at 1.96 Å", "atoms_with_most_spin": [{"atom": "Rh108", "spin": 1.43}, {"atom": "O45", "spin": 0.17, "from_the_added_atom_angstrom": 1.9, "bonds": "Ge at 1.77, Rh at 1.90 Å"}, {"atom": "O62", "spin": 0.16, "from_the_added_atom_angstrom": 1.9, "bonds": "Ge at 1.71, Rh at 1.93 Å"}, {"atom": "O78", "spin": 0.15, "from_the_added_atom_angstrom": 2.0, "bonds": "Ge at 1.71, Rh at 1.95 Å"}], "other_minima": [{"uncorrected_energy_over_this_in_hse06_ev": 0.05, "unpaired_electrons": 0}, {"uncorrected_energy_over_this_in_hse06_ev": 0.28, "unpaired_electrons": 2}, {"uncorrected_energy_over_this_in_hse06_ev": 0.75, "unpaired_electrons": 4}], "unpaired_electrons_tried_in_either_method": [0, 2, 4], "starts": {"HSE06": 5, "r²SCAN": 24}, "largest_force_ev_per_angstrom": 0.038, "relaxed_positions_of_atoms_that_moved_over_0.15_angstrom": {"Ge2": [1.26, 11.62, 0.26], "Ge3": [5.46, 3.3, 1.84], "Ge5": [9.71, 8.52, 2.84], "Ge6": [8.25, 8.3, 7.29], "Ge9": [0.97, 6.06, 7.19], "Ge10": [3.83, 0.78, 2.97], "Ge11": [1.43, 1.67, 10.65], "Ge12": [1.4, 12.86, 4.94], "Ge14": [3.26, 9.91, 11.11], "Ge20": [8.48, 10.86, 1.1], "Ge23": [4.43, 1.33, 11.43], "Ge25": [11.14, 8.35, 5.82], "Ge26": [3.89, 10.5, 8.07], "Ge27": [4.96, 0.25, 8.56], "Ge28": [9.41, 2.06, 9.86], "Ge29": [11.12, 3.13, 3.53], "Ge32": [1.81, 10.01, 5.78], "Ge33": [0.78, 13.72, 2.27], "Ge34": [10.55, 4.22, 7.77], "O37": [2.4, 1.48, 2.09], "O39": [-1.53, 2.78, 9.09], "O40": [10.41, 8.95, 4.37], "O43": [4.31, 13.24, 0.92], "O45": [4.8, 12.37, 3.16], "O46": [5.91, 2.58, 0.34], "O47": [2.2, 10.19, 0.15], "O48": [9.89, 4.04, 6.16], "O50": [9.81, 2.12, 4.11], "O51": [0.45, 9.46, 6.73], "O53": [8.02, 8.12, 3.01], "O55": [7.54, 8.75, 5.77], "O56": [11.57, 11.23, -0.62], "O57": [2.63, 8.7, 5.0], "O59": [2.49, 3.7, 3.92], "O60": [3.08, 2.2, 10.76], "O62": [5.15, 10.66, -0.09], "O64": [5.25, 11.6, 8.14], "O66": [4.13, 4.48, 1.75], "O69": [5.37, 0.52, 10.22], "O71": [0.54, 2.94, 11.48], "O72": [2.88, 10.98, 6.74], "O73": [4.4, 8.89, 7.68], "O75": [2.63, 2.59, 6.73], "O76": [0.17, 13.59, 3.9], "O78": [7.08, 10.89, 2.08], "O80": [2.02, 7.18, 8.02], "O81": [2.91, 10.45, 9.48], "O82": [8.09, 9.47, 8.57], "O83": [9.98, 8.18, 7.1], "O84": [5.83, 8.75, 10.03], "O85": [9.77, 9.88, 1.79], "O88": [3.4, 8.15, 11.2], "O89": [7.36, 6.88, 7.8], "O91": [11.62, 13.83, 0.47], "O92": [10.38, 4.67, 3.15], "O93": [1.23, 11.16, 4.63], "O94": [1.28, 12.04, 1.94], "O95": [-2.25, 0.42, 10.46], "O97": [8.44, 1.66, 6.74], "O98": [4.94, 2.15, 3.05], "O100": [12.15, 4.88, 7.8], "O102": [9.26, 12.43, 0.87], "O103": [2.98, 0.59, 4.57], "O105": [7.87, 10.48, 11.14], "O106": [5.74, 1.44, 7.55], "O107": [10.7, 7.27, 2.13], "Rh108": [5.42, 11.73, 1.49]}}, {"charge": "−2", "unpaired_electrons": 3, "carriers": "on or beside the defect", "lowest_of_the_charges_tried_at_fermi_levels": "above 4.89 eV", "formation_energy_in_r2scan_ev": 12.16, "correction_included_in_hse06_ev": 0.75, "bonds_of_the_added_Rh": "O at 2.02, O at 2.04, O at 2.06 Å", "atoms_with_most_spin": [{"atom": "Rh108", "spin": 2.4}, {"atom": "O43", "spin": 0.17, "from_the_added_atom_angstrom": 2.1, "bonds": "Ge at 1.69, Rh at 2.06 Å"}, {"atom": "O62", "spin": 0.17, "from_the_added_atom_angstrom": 2.0, "bonds": "Ge at 1.69, Rh at 2.02 Å"}, {"atom": "O78", "spin": 0.14, "from_the_added_atom_angstrom": 2.0, "bonds": "Ge at 1.68, Rh at 2.04 Å"}], "other_minima": [{"uncorrected_energy_over_this_in_hse06_ev": 0.04, "unpaired_electrons": 1}], "unpaired_electrons_tried_in_either_method": [1, 3], "starts": {"HSE06": 2, "r²SCAN": 15}, "largest_force_ev_per_angstrom": 0.051, "relaxed_positions_of_atoms_that_moved_over_0.15_angstrom": {"Ge3": [5.3, 3.67, 1.7], "Ge5": [9.7, 8.59, 2.72], "Ge6": [8.33, 8.28, 7.25], "Ge7": [3.92, 7.76, 4.8], "Ge8": [6.54, 4.75, 4.12], "Ge9": [1.12, 5.98, 6.95], "Ge10": [4.01, 0.89, 2.56], "Ge11": [1.42, 1.47, 10.93], "Ge12": [1.36, 13.23, 5.2], "Ge14": [3.09, 9.6, 11.5], "Ge15": [3.47, 5.08, 3.43], "Ge17": [8.8, 2.88, 5.38], "Ge20": [8.49, 10.94, 1.05], "Ge22": [1.75, 1.39, 7.89], "Ge23": [4.55, 1.47, 11.44], "Ge25": [11.2, 8.36, 5.69], "Ge26": [3.93, 10.5, 8.54], "Ge27": [4.87, 0.36, 8.54], "Ge31": [1.92, 3.29, 5.43], "Ge32": [1.91, 10.24, 6.12], "Ge33": [0.83, 13.19, 2.29], "Ge34": [10.55, 4.33, 7.61], "Ge35": [7.06, 7.88, 4.38], "O37": [2.33, 1.15, 2.05], "O39": [-1.51, 2.85, 8.89], "O41": [6.68, 4.48, 2.4], "O42": [7.23, 3.37, 4.87], "O43": [4.3, 12.59, 3.56], "O45": [4.75, 13.37, 0.99], "O46": [5.8, 2.95, 0.2], "O47": [1.81, 9.83, -0.38], "O48": [9.77, 4.19, 6.05], "O50": [9.69, 2.26, 4.03], "O51": [0.29, 9.72, 6.5], "O52": [3.17, 0.48, 8.35], "O53": [8.02, 8.14, 2.94], "O54": [0.79, 1.57, 9.32], "O55": [7.6, 8.82, 5.76], "O57": [2.83, 9.02, 5.28], "O59": [2.3, 3.87, 3.75], "O62": [4.17, 9.8, 1.3], "O63": [5.41, 8.33, 4.05], "O64": [5.14, 11.69, 8.11], "O65": [11.7, 2.62, 2.04], "O66": [4.0, 4.84, 1.75], "O67": [0.76, 0.4, 6.82], "O68": [3.07, 6.78, 3.64], "O69": [5.42, 0.68, 10.16], "O72": [2.44, 10.74, 7.69], "O73": [4.43, 8.94, 7.98], "O74": [4.44, 6.9, 6.23], "O75": [2.19, 2.9, 7.18], "O76": [0.17, 13.27, 3.89], "O77": [4.85, 4.84, 4.5], "O78": [7.2, 10.95, 2.13], "O80": [2.11, 7.1, 7.89], "O81": [3.71, 10.68, 10.25], "O82": [8.15, 9.4, 8.58], "O83": [10.05, 8.1, 6.99], "O84": [5.87, 8.76, 10.25], "O85": [9.82, 9.97, 1.71], "O86": [4.64, 6.41, 9.1], "O87": [2.14, 5.06, 5.94], "O88": [3.32, 7.92, 10.99], "O89": [7.39, 6.89, 7.75], "O91": [11.71, 13.61, 0.54], "O93": [1.98, 11.6, 5.06], "O94": [1.17, 11.52, 1.86], "O96": [12.04, 6.86, 5.47], "O97": [8.38, 1.73, 6.63], "O98": [4.8, 2.42, 2.83], "O100": [12.13, 5.0, 7.61], "O101": [1.89, 12.74, -0.54], "O103": [2.5, 1.57, 4.95], "O104": [7.33, 6.19, 4.71], "O106": [5.71, 1.49, 7.52], "O107": [10.68, 7.36, 1.95], "Rh108": [5.2, 11.23, 2.29]}}]}